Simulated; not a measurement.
{"formula": "Sr3Al2HfO8", "space_group": "P-3m1", "property": "large polarons", "method": {"name": "r²SCAN, by Fröhlich's model and Feynman's solution of it, from the band masses, the Born charges and the vibrations at Γ", "program": "dft", "known_error": "In our tests on six simple semiconductors and halides, the electrons' coupling lay within 20% of the value that follows from measurements in five (listed by Devreese, arXiv:cond-mat/0004497) and was half of it in CuCl (whose measured phonon we took from memory), and holes, edges of d or f bands and compounds of Pb, Bi or Po weren't tested."}, "notes": ["Spin–orbit coupling is left out. Where an edge is made of the levels of Hf, other than s levels, it can change that carrier's mass severalfold, and the other values change with the mass.", "Masses are in electron masses, at the polar phonons' energy from each band edge, and α is the Fröhlich coupling. The model leaves out short-range forces, which can trap a carrier whatever its α.", "Here k is in the reciprocal vectors of the cell that is given.", "The remaining notes are on the crystal's structure and ground state.", "The gap in r²SCAN is typically 20 to 30% too narrow, by our tests."], "caution": "Some of these results are doubtful; see the notes after them.", "structure": {"cell": {"a": 5.619, "c": 7.082}, "sites": [["Sr", "1a", 0, 0, 0], ["Sr", "2d", "1/3", "2/3", 0.3427], ["Al", "2d", "1/3", "2/3", 0.7868], ["Hf", "1b", 0, 0, 0.5], ["O", "2d", "1/3", "2/3", 0.0256], ["O", "6i", 0.1695, 0.8305, 0.6754]], "relaxed_in": "r²SCAN", "starting_structure": "a calculated one from the Alexandria database"}, "values": {"electron_frohlich_coupling": null, "electron_polaron_binding_meV": null, "electron_polaron_mass_m_e": null, "hole_frohlich_coupling": null, "hole_polaron_binding_meV": null, "hole_polaron_mass_m_e": null, "mean_longitudinal_polar_phonon_meV": null}, "ground_state": {"method": "r²SCAN", "program": "dft", "energy_above_hull_meV_per_atom": 68, "magnetic_order": "none"}, "notes_on_the_results": {"notes": ["A vibration at Γ is imaginary, at 115i cm⁻¹, so the crystal would distort. That vibration's kinetic energy is 60% O and 39% Sr.", "ε∞ is 3.43. What follows is for the undistorted crystal, and leaves out any vibration that stays imaginary with the long wave's own field. By the others, 1/ε∞ − 1/ε₀, as a mean over directions, is 0.248. The longitudinal polar modes that screen most lie between 21 and 116 meV. One mean stands for them only roughly. Of all this, only ε∞ counts as a value.", "Electrons, at Γ: the conductivity mass is 0.46, and α uses ⟨√m⟩² = 0.46. Summed over the polar modes, α is 2.86, and with a mean phonon of 52 meV the length √(ħ/2mω) is 12.6 Å. The polaron is bound by 155 meV, and its mass is 0.84. None of these numbers for the electrons counts as a value, since the crystal would distort.", "Holes, at K: the conductivity mass is 3.8, and α uses ⟨√m⟩² = 4.2. Summed over the polar modes, α is 8.54, and with a mean phonon of 52 meV the length √(ħ/2mω) is 4.2 Å. The polaron is bound by 553 meV, and its mass is 240. By direction and band, the masses run from about 3.2 to 11 or more, so one mass stands for them only roughly. The polaron's binding and mass are unsure, since so strongly coupled a carrier may well trap itself and hop, which a large polaron's model doesn't describe. Another valley at a point near k = (0.05, 0.01, 0.01), 0.09 eV further from the gap, is left out. None of these numbers for the holes counts as a value, since the crystal would distort."]}, "run_times": {"this_property": ["r²SCAN DFPT Γ-point phonons, permittivity and Born charges with their ground state (14 atoms, 4×4×4 k-mesh, further k-points of its own for the field's response): 32 s on 16 vCPUs (Intel Xeon).", "r²SCAN single point with band energies, 4 runs (14 atoms, 4×4×4 k-mesh): from 11 s (bands at 10 k-points) to 29 s (bands at 70 k-points) on 4 vCPUs (Intel Xeon), summing to 79 s.", "Together these used 14 vCPU-minutes."]}}